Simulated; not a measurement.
{"formula": "ScMgZr2", "space_group": "P4/mmm", "property": "plasma frequency and Fermi velocity", "method": {"name": "r²SCAN", "program": "The DFT code and BoltzTraP2 26.3.1", "known_error": "In our tests on 28 metals, its plasma frequencies missed the measured ones by 13% in the median and were mostly too high, most of all in the magnets Fe and FeSn, at 1.7 and 2.6 times the measured."}, "notes": ["The sums over the Fermi surface are at 300 K, without spin–orbit coupling. The plasma frequency is Drude's, unscreened. All electrons are taken to have one mean free path λ, which isn't calculated. Correlations that make electrons heavier are left out."], "caution": "Some of these results are doubtful; see the notes after them.", "values": {"plasma_frequency_eV": 2.9, "rms_fermi_velocity_1e5_m_per_s": 2.38, "resistivity_times_mean_free_path_1e-16_ohm_m2": 15.8, "lowest_plasma_frequency_eV": 1.81, "highest_plasma_frequency_eV": 3.31, "resistivity_times_mean_free_path_along_best_axis_1e-16_ohm_m2": 12.2, "resistivity_times_mean_free_path_along_worst_axis_1e-16_ohm_m2": 38.8}, "structure": {"cell": {"a": 3.171, "c": 9.163}, "sites": [["Sc", "1a", 0, 0, 0], ["Mg", "1b", 0, 0, 0.5], ["Zr", "2h", 0.5, 0.5, 0.2494]], "relaxed_in": "r²SCAN", "starting_structure": "a calculated one from the Alexandria database"}, "ground_state": {"method": "r²SCAN", "program": "dft", "energy_above_hull_meV_per_atom": 92, "magnetic_order": "none"}, "notes_on_the_results": {"notes": ["The plasma frequency is 3.31 eV in the ab plane and 1.81 along c, with a root mean square of 2.90. On their own k-mesh, these sums have 1.31 states per eV and atom at the Fermi level.", "The resistivity times λ is 12.2 × 10⁻¹⁶ Ω m² in the ab plane and 38.8 along c, with a harmonic mean of 15.8.", "A check of the slopes at some points suggests that the interpolation makes the plasma frequency about 3% too low."]}, "run_times": {"this_property": ["r²SCAN single point with band energies, 8 runs (4 atoms, 432 k-points): from 12 s (bands at 90 k-points) to 28 s (bands at 320 k-points) on 4 vCPUs (Intel Xeon), summing to 3.0 min.", "r²SCAN single point with band energies, 6 runs (4 atoms, 432 k-points): from 5 s (bands at 1,320 k-points) to 35 s (bands at 1,821 k-points) on 16 vCPUs, summing to 92 s.", "BoltzTraP2, band interpolation and Boltzmann transport, 4 runs (4 atoms, 5 bands): from 4 s (216 irreducible k-points) to 14 s (1,320 irreducible k-points) on 4 vCPUs (AMD EPYC), summing to 29 s.", "BoltzTraP2, band interpolation and Boltzmann transport, 2 runs (4 atoms, 5 bands): 63 s (3,641 irreducible k-points) and 7.8 min (9,765 irreducible k-points) on 32 vCPUs (Intel Xeon).", "Together these used 5.3 vCPU-hours."]}}